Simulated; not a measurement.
{"formula": "YbNi4B", "space_group": "P6/mmm", "property": "magnetic ground state among collinear orders", "method": {"name": "r²SCAN", "program": "dft", "known_error": "On compounds of Ce, Yb and the actinides in our tests, it told rightly whether a magnet has a net moment or is an antiferromagnet in 29 of 41, and gave moments to 30 of 43 that have no magnetic order."}, "notes": ["The moments are spins alone, and a site's is that within a sphere whose radius is about 0.4 of its atom's shortest bond.", "A label such as Yb1 counts that element's sites, in the structure's order.", "r²SCAN binds trivalent Yb too weakly, by about 0.6 eV for each Yb atom beyond its usual error, and divalent YbCl₂ by 0.4, in our tests against measurement. It also puts Yb's filled 4f levels too high, which narrows the gap of a compound of divalent Yb or closes it.", "r²SCAN can give a metal moments that are too large, or that the real one lacks, and can choose the wrong order."], "caution": "Some of these results are doubtful; see the notes after them.", "values": {"magnetic_order": "antiferromagnetic", "kind_of_order_is_decided_in_this_method": true, "net_moment_μB_per_formula_unit": 0.0, "site_moments_μB": {"Yb1": [0.49, -0.49], "Yb2": [0.45, -0.45], "Ni1": [0.05, -0.05]}, "list_of_orders": [{"order": "the ground state's order (spins opposed in all of the Yb1–Yb2 pairs at 3.42 Å, 2/3 of the Yb1–Yb1 pairs at 4.93 Å and 2/3 of the Yb2–Yb2 pairs at 4.93 Å)", "energy_meV_per_magnetic_atom": -25}, {"order": "spins opposed in half of the Yb1–Yb2 pairs at 3.42 Å, 2/3 of the Yb1–Yb1 pairs at 4.93 Å and none of the Yb2–Yb2 pairs at 4.93 Å", "energy_meV_per_magnetic_atom": -22}, {"order": "spins opposed in half of the Yb1–Yb2 pairs at 3.42 Å, 2/3 of the Yb1–Yb1 pairs at 4.93 Å and 2/3 of the Yb2–Yb2 pairs at 4.93 Å", "energy_meV_per_magnetic_atom": -21}, {"order": "parallel spins", "energy_meV_per_magnetic_atom": 0}]}, "structure": {"cell": {"a": 4.937, "c": 6.828}, "sites": [["Yb", "1a", 0, 0, 0], ["Yb", "1b", 0, 0, 0.5], ["Ni", "2c", "1/3", "2/3", 0], ["Ni", "6i", 0.5, 0, 0.2923], ["B", "2d", "1/3", "2/3", 0.5]], "relaxed_in": "r²SCAN", "starting_structure": "a calculated one from the Materials Project"}, "ground_state": {"method": "r²SCAN", "program": "dft", "energy_above_hull_meV_per_atom": 0}, "notes_on_the_results": {"notes": ["By their coarse meshes of k-points, the list's energies can be several meV off.", "Spins are opposed in all of the Yb1–Yb2 pairs at 3.41 Å and in 2/3 of the Yb1–Yb1 pairs at 4.94 Å. The spins form alternating (102) layers, 2.7 Å apart.", "This is the lowest state found from nine collinear starts. The list's distances and energies, per Yb, are from rougher runs with fewer k-points, on the structure relaxed from parallel spins. With the two compared states relaxed and with the full k-points, this state lies 17.8 meV per Yb below parallel spins. The list leaves out further states, from −13.9 up.", "Its bands and formation energy have no values with spin–orbit coupling, since the run with it ended with other moments than the run without, which may or may not be the coupling's doing.", "The sizes of their spin moments in μB with the coupling, and in brackets without it, are: Yb 0.38 (0.48)."]}}